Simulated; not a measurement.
{"formula": "CrRu4Al3", "space_group": "I4/mmm", "property": "magnetic ground state among collinear orders", "method": {"name": "r²SCAN", "program": "dft", "known_error": "On metals of V to Ni other than oxides and halides in our tests, it told rightly whether a magnet has a net moment or is an antiferromagnet in 82 of 96, made strong magnets' net moments 14% too large on average, and gave moments to 13 of 22 that have no magnetic order. Its competing phases and elements may have used any of our builds. Put on one zero, their energies agreed within 0.13 meV per atom in nine of ten, but about one magnetic run in fifty ended in another state."}, "notes": ["r²SCAN puts the magnetic metals Cr, Fe and Co too low in energy beside many of their compounds, so one that has been made can seem unstable, most of all where that element is among its competing phases."], "caution": "Some of these results are doubtful; see the notes after them.", "structure": {"cell": {"a": 4.191, "c": 11.921}, "sites": [["Cr", "2a", 0, 0, 0], ["Ru", "8g", 0, 0.5, 0.1226], ["Al", "2b", 0, 0, 0.5], ["Al", "4e", 0, 0, 0.2513]], "relaxed_in": "r²SCAN", "starting_structure": "a guess, made by putting other elements into another crystal's structure, and relaxing or resizing it with learned potentials"}, "values": {"magnetic_order": "none", "kind_of_order_is_decided_in_this_method": true, "net_moment_μB_per_formula_unit": 0.0, "list_of_orders": [{"order": "no moments", "energy_meV_per_magnetic_atom": -1.9}, {"order": "parallel spins (1.7 μB on Cr)", "energy_meV_per_magnetic_atom": 0}, {"order": "spins opposed in none of the Cr–Cr pairs at 4.20 Å and all at 6.68 Å (1.4 μB on Cr)", "energy_meV_per_magnetic_atom": 11.3}, {"order": "spins opposed in 1/4 of the Cr–Cr pairs at 4.20 Å and 1/4 at 6.68 Å (1.5 μB on Cr)", "energy_meV_per_magnetic_atom": 14.5}, {"order": "spins opposed in all of the Cr–Cr pairs at 4.20 Å and half at 6.68 Å (1.8 μB on Cr)", "energy_meV_per_magnetic_atom": 18.3}]}, "ground_state": {"method": "r²SCAN", "program": "dft", "energy_above_hull_meV_per_atom": 9}, "notes_on_the_results": {"notes": ["By their coarse meshes of k-points, the list's energies can be several meV off.", "This is the lowest state found from ten collinear starts. The list's distances and energies, per Cr, are from rougher runs with fewer k-points, on the structure relaxed from parallel spins. With the two compared states relaxed and with the full k-points, this state lies 31 meV per Cr below parallel spins. The list leaves out further states, from +19.8 up."]}}